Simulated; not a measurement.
{"formula": "MnCoP2", "space_group": "Pmn2_1", "property": "band gap", "method": {"name": "HSE06, without phonons or spin–orbit coupling", "program": "dft", "known_error": "In our tests HSE06 closed several narrow gaps, of up to 0.3 eV, and an optical one of 0.75 eV. A zero can also be false where the real crystal has a lower symmetry."}, "notes": ["The run keeps the crystal's symmetry, so it could miss a gap that needs orbitals or charges to order.", "The remaining notes are on the crystal's structure and ground state.", "r²SCAN puts the magnetic metals Cr, Fe and Co too low in energy beside many of their compounds, so one that has been made can seem unstable, most of all where that element is among its competing phases.", "r²SCAN can give a metal moments that are too large, or that the real one lacks, and can choose the wrong order."], "caution": "Some of these results are doubtful; see the notes after them.", "structure": {"cell": {"a": 3.224, "b": 5.102, "c": 5.672}, "sites": [["Mn", "2a", 0, 0.2464, 0], ["Co", "2a", 0, 0.7515, 0.1024], ["P", "2a", 0, 0.0625, 0.3789], ["P", "2a", 0, 0.5532, 0.7255]], "relaxed_in": "r²SCAN", "starting_structure": "a calculated one from the Open Quantum Materials Database"}, "values": {"band_gap_eV": 0.0}, "ground_state": {"method": "r²SCAN", "program": "dft", "energy_above_hull_meV_per_atom": 69, "band_gap_eV": 0.0, "magnetic_order": "antiferromagnetic"}, "notes_on_the_results": {"notes": ["HSE06's result is from a start with a U on the d or f orbitals (but none in the result), which ends 2 meV per atom below the usual start, with no atom moved.", "The moments change markedly in HSE06: one on Mn is 2.84 μB, against 1.67 μB in r²SCAN.", "In a metal a hybrid usually overstates the moments of d electrons, so the larger moment needn't be the right one.", "The remaining notes are on the crystal's structure and ground state.", "Another structure of this formula, one from the Materials Project in space group Pmc2_1, lies 13 meV per atom below the crystal."]}, "run_times": {"this_property": ["HSE06 single point with band energies, 2 runs (16 atoms, 135 k-points, bands at 14 k-points, spin-polarised): 3.2 to 3.5 min each on 16 vCPUs (Intel Xeon).", "HSE06 single point (16 atoms, 135 k-points, spin-polarised): 2.0 min on 16 vCPUs (Intel Xeon).", "Together these used 2.3 vCPU-hours."]}}